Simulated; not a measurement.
{"formula": "C4H10BClN2O", "space_group": "P-1", "property": "band gap", "method": {"name": "HSE06, without phonons or spin–orbit coupling, but for the values that name the coupling", "program": "dft", "known_error": "In our tests on crystals of molecules or rare-gas atoms, HSE06's gap was 2 to 4.6 eV narrower than our G₀W₀'s and 3.8 narrower than one measured band gap, though 0.3 above one edge of absorption."}, "notes": ["Coordinates of k are in the reciprocal axes of the conventional cell."], "structure": {"cell": {"a": 6.241, "b": 6.373, "c": 9.268, "alpha": 84.87, "beta": 86.96, "gamma": 78.56}, "sites": [["C", "2i", 0.1377, 0.2879, 0.1737], ["C", "2i", 0.2747, 0.8039, 0.5063], ["C", "2i", 0.3015, 0.2687, 0.7463], ["C", "2i", 0.313, 0.0924, 0.1542], ["H", "2i", 0.1078, 0.324, 0.2861], ["H", "2i", 0.143, 0.7197, 0.4895], ["H", "2i", 0.133, 0.8644, 0.2417], ["H", "2i", 0.1815, 0.4256, 0.1097], ["H", "2i", 0.2406, 0.8877, 0.6047], ["H", "2i", 0.3173, 0.0454, 0.0439], ["H", "2i", 0.4312, 0.692, 0.5137], ["H", "2i", 0.4231, 0.5402, 0.293], ["H", "2i", 0.4571, 0.6716, 0.0928], ["H", "2i", 0.4711, 0.1291, 0.1769], ["B", "2i", 0.4659, 0.6933, 0.2204], ["O", "2i", 0.2832, 0.9731, 0.3952], ["N", "2i", 0.1276, 0.2442, 0.725], ["N", "2i", 0.2867, 0.9011, 0.2514], ["Cl", "2i", 0.1187, 0.7448, 0.8931]], "relaxed_in": "r²SCAN+rVV10", "starting_structure": "a measured one from the Crystallography Open Database"}, "values": {"band_gap_eV": 6.86, "gap_type": "indirect", "valence_top_at": "zone-boundary point k = (0.5, 0.5, 0.5)", "conduction_bottom_at": "zone-boundary point k = (0, 0.5, 0)", "least_direct_gap_eV": 6.97, "least_direct_gap_at": "zone-boundary point k = (0, 0.5, 0)", "band_gap_with_spin_orbit_eV": 6.86}, "ground_state": {"method": "r²SCAN+rVV10", "program": "dft", "energy_above_hull_meV_per_atom": 453, "band_gap_eV": 5.55, "magnetic_order": "none"}, "notes_on_the_results": {"notes": ["Spin–orbit coupling doesn't change the gap in r²SCAN on this structure, and so is taken not to change HSE06's.", "The remaining notes are on the crystal's structure and ground state.", "Its volume ends 6% smaller than in the measured structure from which it began. The calculation leaves out thermal and zero-point expansion."]}, "run_times": {"this_property": ["HSE06 single point with band energies (38 atoms, 18 k-points, bands at 7 k-points): 14 s on 16 vCPUs (AMD EPYC).", "r²SCAN single point, 2 runs (38 atoms): 8 s (32 k-points) and 8 s (108 k-points) on 16 vCPUs.", "r²SCAN single point with band energies, 2 runs (38 atoms, 32 k-points): 12 s (bands at 52 k-points) and 26 s (bands at 135 k-points) on 16 vCPUs (Intel Xeon).", "r²SCAN+SOC single point with band energies (38 atoms, 32 k-points, with a search for the band edges over many further k-points): 31 s on 16 vCPUs (Intel Xeon).", "Together these used 26 vCPU-minutes.", "Of these, the runs added for a study of the band edges with spin–orbit coupling (methods run: r²SCAN, r²SCAN+SOC) used 23 vCPU-minutes.", "A calculation may also rest on runs that weren't added for it."]}}